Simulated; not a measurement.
{"series": "an adatom's exchange into the top layer, as the crystal changes (dopant: As; face: (001)-2×1; cover: none; strain: that of growth on Si)", "what_changes": "the crystal", "about": "These values are gathered from the members' own records, and the series may have further members that aren't given here. A pair of members is compared in the methods that have both. The methods disagree on it if two put it in opposite orders, each by more than any stated margin, and it's otherwise too close to tell if one is within that margin. Signs are counted likewise. A percentage is null where the mean size is within the margin. Agreement between methods doesn't show that they're right.", "quantities": [{"quantity": "the barrier from the lowest earlier minimum on the surface to the saddle, in eV", "methods_and_checks": ["Plane-wave PAW DFT on slabs in the DFT code, with no zero-point terms. A learned potential proposed the structures, r²SCAN+rVV10 converged them, and any other method is a single point on those. This sort of step hasn't been checked against measurements. Where 17 of our saddles' energies from the gas were set against experiments, mostly for small molecules on silicon and metals, r²SCAN+rVV10 was off by 0.38 eV on average (70% of their mean size), and too low in 16. On the same structures the error was 0.30 eV (55%) in rev-vdW-DF2, 0.28 eV (51%) in RPBE. RPBE has no dispersion term, so can put a state that dispersion binds, as it does a large adsorbed molecule, far too high. The methods' agreement is therefore also counted without it."], "members": [{"member": "Si", "note": "No path was found."}, {"member": "Si₀.₅Ge₀.₅", "note": "Its own record lists a doubt. ", "r²SCAN+rVV10": 1.08, "HSE06-D3(BJ)": 0.98, "rev-vdW-DF2": 0.84, "RPBE": 0.93}, {"member": "Si₀.₇₅Ge₀.₂₅", "note": "Its own record lists a doubt. In one of its states a bare dimer is flat, and the methods disagree on what that costs. ", "r²SCAN+rVV10": 1.34, "HSE06-D3(BJ)": 1.6, "rev-vdW-DF2": 1.2, "RPBE": 1.26}], "agreement": {"margin": 0.03, "all methods but RPBE": {"on_each_member's_sign": {"agree": 2, "disagree": 0}, "on_each_pair's_order": {"agree": 1, "disagree": 0}}, "all methods": {"on_each_member's_sign": {"agree": 2, "disagree": 0}, "on_each_pair's_order": {"agree": 1, "disagree": 0}}, "HSE06-D3(BJ) against r²SCAN+rVV10": {"on_each_member's_sign": {"agree": 2, "disagree": 0}, "on_each_pair's_order": {"agree": 1, "disagree": 0}, "mean_difference": 0.08, "mean_absolute_difference_as_percent_of_the_mean_size": 14.9, "mean_absolute_difference_in_changes_between_members_as_percent_of_their_mean_size": 138.5}, "rev-vdW-DF2 against r²SCAN+rVV10": {"on_each_member's_sign": {"agree": 2, "disagree": 0}, "on_each_pair's_order": {"agree": 1, "disagree": 0}, "mean_difference": -0.19, "mean_absolute_difference_as_percent_of_the_mean_size": 15.7, "mean_absolute_difference_in_changes_between_members_as_percent_of_their_mean_size": 38.5}, "RPBE against r²SCAN+rVV10": {"on_each_member's_sign": {"agree": 2, "disagree": 0}, "on_each_pair's_order": {"agree": 1, "disagree": 0}, "mean_difference": -0.115, "mean_absolute_difference_as_percent_of_the_mean_size": 9.5, "mean_absolute_difference_in_changes_between_members_as_percent_of_their_mean_size": 26.9}}}, {"quantity": "the largest rise on the whole way from the reactants to the products, any desorption included, in eV", "methods_and_checks": ["Plane-wave PAW DFT on slabs in the DFT code, with no zero-point terms. A learned potential proposed the structures, r²SCAN+rVV10 converged them, and any other method is a single point on those. This sort of step hasn't been checked against measurements. Where 17 of our saddles' energies from the gas were set against experiments, mostly for small molecules on silicon and metals, r²SCAN+rVV10 was off by 0.38 eV on average (70% of their mean size), and too low in 16. On the same structures the error was 0.30 eV (55%) in rev-vdW-DF2, 0.28 eV (51%) in RPBE. RPBE has no dispersion term, so can put a state that dispersion binds, as it does a large adsorbed molecule, far too high. The methods' agreement is therefore also counted without it."], "members": [{"member": "Si", "note": "No path was found."}, {"member": "Si₀.₅Ge₀.₅", "note": "Its own record lists a doubt. ", "r²SCAN+rVV10": 1.08, "HSE06-D3(BJ)": 0.98, "rev-vdW-DF2": 0.84, "RPBE": 0.93}, {"member": "Si₀.₇₅Ge₀.₂₅", "note": "Its own record lists a doubt. In one of its states a bare dimer is flat, and the methods disagree on what that costs. ", "r²SCAN+rVV10": 1.34, "HSE06-D3(BJ)": 1.6, "rev-vdW-DF2": 1.2, "RPBE": 1.26}], "agreement": {"margin": 0.03, "all methods but RPBE": {"on_each_member's_sign": {"agree": 2, "disagree": 0}, "on_each_pair's_order": {"agree": 1, "disagree": 0}}, "all methods": {"on_each_member's_sign": {"agree": 2, "disagree": 0}, "on_each_pair's_order": {"agree": 1, "disagree": 0}}, "HSE06-D3(BJ) against r²SCAN+rVV10": {"on_each_member's_sign": {"agree": 2, "disagree": 0}, "on_each_pair's_order": {"agree": 1, "disagree": 0}, "mean_difference": 0.08, "mean_absolute_difference_as_percent_of_the_mean_size": 14.9, "mean_absolute_difference_in_changes_between_members_as_percent_of_their_mean_size": 138.5}, "rev-vdW-DF2 against r²SCAN+rVV10": {"on_each_member's_sign": {"agree": 2, "disagree": 0}, "on_each_pair's_order": {"agree": 1, "disagree": 0}, "mean_difference": -0.19, "mean_absolute_difference_as_percent_of_the_mean_size": 15.7, "mean_absolute_difference_in_changes_between_members_as_percent_of_their_mean_size": 38.5}, "RPBE against r²SCAN+rVV10": {"on_each_member's_sign": {"agree": 2, "disagree": 0}, "on_each_pair's_order": {"agree": 1, "disagree": 0}, "mean_difference": -0.115, "mean_absolute_difference_as_percent_of_the_mean_size": 9.5, "mean_absolute_difference_in_changes_between_members_as_percent_of_their_mean_size": 26.9}}}, {"quantity": "the reaction energy, in eV", "methods_and_checks": ["Plane-wave PAW DFT on slabs in the DFT code, with no zero-point terms. A learned potential proposed the structures, r²SCAN+rVV10 converged them, and any other method is a single point on those. This sort of step hasn't been checked against measurements. Where 17 of our saddles' energies from the gas were set against experiments, mostly for small molecules on silicon and metals, r²SCAN+rVV10 was off by 0.38 eV on average (70% of their mean size), and too low in 16. On the same structures the error was 0.30 eV (55%) in rev-vdW-DF2, 0.28 eV (51%) in RPBE. RPBE has no dispersion term, so can put a state that dispersion binds, as it does a large adsorbed molecule, far too high. The methods' agreement is therefore also counted without it."], "members": [{"member": "Si", "note": "Its own record says why its value may be off, so it's left out here."}, {"member": "Si₀.₅Ge₀.₅", "note": "Its own record lists a doubt. ", "r²SCAN+rVV10": -0.09, "HSE06-D3(BJ)": -0.03, "rev-vdW-DF2": -0.19, "RPBE": -0.18}, {"member": "Si₀.₇₅Ge₀.₂₅", "note": "Its own record lists a doubt. In one of its states a bare dimer is flat, and the methods disagree on what that costs. ", "r²SCAN+rVV10": -0.31, "HSE06-D3(BJ)": -0.3, "rev-vdW-DF2": -0.28, "RPBE": -0.29}], "agreement": {"margin": 0.03, "all methods but RPBE": {"on_each_member's_sign": {"agree": 1, "disagree": 0, "too_close_to_tell": 1}, "on_each_pair's_order": {"agree": 1, "disagree": 0}}, "all methods": {"on_each_member's_sign": {"agree": 1, "disagree": 0, "too_close_to_tell": 1}, "on_each_pair's_order": {"agree": 1, "disagree": 0}}, "HSE06-D3(BJ) against r²SCAN+rVV10": {"on_each_member's_sign": {"agree": 1, "disagree": 0, "too_close_to_tell": 1}, "on_each_pair's_order": {"agree": 1, "disagree": 0}, "mean_difference": 0.035, "mean_absolute_difference_as_percent_of_the_mean_size": 17.5, "mean_absolute_difference_in_changes_between_members_as_percent_of_their_mean_size": 22.7}, "rev-vdW-DF2 against r²SCAN+rVV10": {"on_each_member's_sign": {"agree": 2, "disagree": 0}, "on_each_pair's_order": {"agree": 1, "disagree": 0}, "mean_difference": -0.035, "mean_absolute_difference_as_percent_of_the_mean_size": 32.5, "mean_absolute_difference_in_changes_between_members_as_percent_of_their_mean_size": 59.1}, "RPBE against r²SCAN+rVV10": {"on_each_member's_sign": {"agree": 2, "disagree": 0}, "on_each_pair's_order": {"agree": 1, "disagree": 0}, "mean_difference": -0.035, "mean_absolute_difference_as_percent_of_the_mean_size": 27.5, "mean_absolute_difference_in_changes_between_members_as_percent_of_their_mean_size": 50.0}}}]}